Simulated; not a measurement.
{"formula": "Ba2TeO5", "space_group": "C2", "property": "electric field gradients and quadrupole couplings", "method": {"name": "r²SCAN", "program": "dft", "known_error": "In our tests on 74 crystals, 83 quadrupole couplings of various elements lay typically 10% from the measured ones, and within 25% four times in five, though small ones can be far off."}, "notes": ["The gradients are for atoms at rest. Vzz is the tensor's principal value of largest size. A coupling is the size of eQVzz/h, for the isotope's tabulated quadrupole moment Q (Stone, IAEA, INDC(NDS)-0833, 2021). A site's number counts its element's sites in the structure's order.", "Spin–orbit coupling is left out, which can move the gradients at and beside Te. In our tests it moved some heavy elements' by next to nothing, and Bi's in Bi₂Se₃ by over half.", "The remaining notes are on the crystal's structure and ground state.", "The gap in r²SCAN is typically 20 to 30% too narrow, by our tests."], "caution": "Some of these results are doubtful; see the notes after them.", "values": {"sites": {"Ba": {"Vzz_1e21_V_per_m2": -9.54, "asymmetry": 0.31, "isotope": "137Ba", "quadrupole_coupling_size_MHz": 54.4, "highest_NQR_line_MHz": 27.7}, "Te": {"Vzz_1e21_V_per_m2": -3.61, "asymmetry": 0.8}, "O1": {"Vzz_1e21_V_per_m2": 12.2, "asymmetry": 0.2, "Vzz_axis": "along b (towards a neighbouring Te)", "isotope": "17O", "quadrupole_coupling_size_MHz": 7.55, "highest_NQR_line_MHz": 2.25}, "O2": {"Vzz_1e21_V_per_m2": 12.8, "asymmetry": 0.42, "Vzz_axis": "towards a neighbouring Te", "isotope": "17O", "quadrupole_coupling_size_MHz": 7.94, "highest_NQR_line_MHz": 2.31}, "O3": {"Vzz_1e21_V_per_m2": 11.2, "asymmetry": 0.18, "Vzz_axis": "towards a neighbouring Te", "isotope": "17O", "quadrupole_coupling_size_MHz": 6.92, "highest_NQR_line_MHz": 2.06}}}, "structure": {"cell": {"a": 11.067, "b": 5.206, "c": 6.698, "beta": 122.28}, "sites": [["Ba", "4c", 0.2209, 0, 0.7391], ["Te", "2a", 0, 0.9785, 0], ["O", "2a", 0, 0.6226, 0], ["O", "4c", 0.0337, 0.1015, 0.2889], ["O", "4c", 0.202, 0.0001, 0.1255]], "relaxed_in": "r²SCAN", "starting_structure": "a calculated one from the Alexandria database"}, "ground_state": {"method": "r²SCAN", "program": "dft", "energy_above_hull_meV_per_atom": 101, "magnetic_order": "none"}, "notes_on_the_results": {"notes": ["By Löwdin's projections, O1's p orbital along the axis of Vzz holds 1.47 electrons, and the two across it 1.79 each on average; O2's p orbital along the axis of Vzz holds 1.44 electrons, and the two across it 1.79 each on average; O3's p orbital along the axis of Vzz holds 1.48 electrons, and the two across it 1.77 each on average. These counts move charge from anions to cations, so they compare only between sites with like neighbours, and to about 0.03 electron. In our tests such counts followed large changes of a gradient, but not always those of about 10%.", "Where the asymmetry is near 1, Vzz's sign and axis say little.", "The remaining notes are on the crystal's structure and ground state.", "Another structure of this formula, one from OQMD in space group C2/c, lies 63 meV per atom below the crystal."]}, "run_times": {"this_property": ["r²SCAN single point with electric field gradients (8 atoms, 240 k-points): 20 s on 4 vCPUs (AMD EPYC).", "r²SCAN single point (8 atoms, 240 k-points): 30 s on 4 vCPUs (AMD EPYC).", "Together these used 3.3 vCPU-minutes."]}}